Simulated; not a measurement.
{"material": "amorphous SiO₂/largely crystalline HfO₂ with an oxide layer of 75% Ge and 25% Gd", "family": "dipole layers between amorphous silica and largely crystalline hafnia", "design": {"dopant": "Gd", "codopant": "Ge", "share": 75}, "added_cations_1e14_per_cm2": {"Gd": 1.81, "Ge": 5.44}, "method": "Learned potentials made this structure. NEP89 quenched the two films, and PET-MAD relaxed them, and then, with every mass set to 25 u, melted the middle of the stack at 5000 K, held it at 3200 K for 4.5 ps, cooled it to 1400 K in 9 ps and then to 100 K, and relaxed it. r²SCAN in VASP at 420 eV (PAW, Γ point, dipole correction) then relaxed it for up to 12 steps, towards 0.12 eV/Å. Atoms tagged 0 stayed where the potentials put them, and those tagged 2 moved as one body. A threshold shift is the vacuum step of a blank, which is the same stack with a layer of HfO₂, less this stack's. The learned potential is poor for open 4f shells, so it melted Y in place of Gd, and only the DFT relaxation tells the two apart. There Gd is trivalent, with its 4f electrons held in the core, so their levels are left out of the gap. Our DFT code has no PAW file of Eu, Gd or Yb with 4f in the core, so VASP calculated these cells. The undoped ones are our DFT code's.", "check_against_measurements": "This method missed its check: for six elements, differences between mean shifts were 0.32 V off, where 0.25 was allowed and predicting no change gives 0.44. That supports a large change's direction, and not its size. The other quantities are unchecked. Measured with Gd alone, in other stacks: about −0.35 V from a cap of unknown dose, though +0.11 V without the gate's silicon overlayer (Caraveo-Frescas et al., Applied Physics Letters, 2012). No measured shift was compared for Ge.", "limits": "There is no silicon channel, gate metal or fixed charge, and the layer was put at the interface by hand. The potentials have no explicit long-range electrostatics. PET-MAD's energies favour large dipoles more than r²SCAN's do, so it probably exaggerates differences between layers. The slab's free faces can set its gap. The melt's height is fixed by an assumed volume for each oxide, which the added thickness mostly repeats.", "note": "This is one small glass. Its step scatters from glass to glass by 0.6 to 1.2 V, depending on the layer, so only the mean of many is a prediction. A state's shares are of its weight inside VASP's PAW spheres, and another division would give other shares.", "zero_of_the_shifts": "The blank only adds HfO₂ to HfO₂, which should shift nothing, yet its vacuum step lies 0.26 ± 0.05 V from that of the stack with no layer, for an unknown cause. So the zero of these shifts is unsure by about that much, and those from the blank were mostly more negative than the measured ones. This layer's mean shift is negative from the blank and positive from the stack with no layer, so the calculation doesn't show which way it moves a threshold.", "threshold_shift_of_all_cells_V": {"mean": -0.176, "standard_error": 0.08, "cells": 125, "mean_from_the_stack_with_no_layer": 0.092}, "r2SCAN": {"vacuum_step_hafnia_less_silica_eV": -0.624, "slab_gap_eV": 3.529, "highest_filled_state_shares": {"O": 0.91, "Si": 0.0, "Hf": 0.08, "Gd": 0.0, "Ge": 0.01}, "lowest_empty_state_shares": {"O": 0.47, "Si": 0.02, "Hf": 0.08, "Gd": 0.05, "Ge": 0.39}, "threshold_shift_V": -0.745, "largest_force_left_eV_per_angstrom": 0.124, "dopants": {"Gd": {"effective_coordination_number": 5.86, "oxygen_bond_angstrom": 2.352, "share_of_its_oxygens_on_Si": 0.17, "share_of_its_oxygens_on_Hf": 0.67}, "Ge": {"effective_coordination_number": 4.06, "oxygen_bond_angstrom": 1.781, "share_of_its_oxygens_on_Si": 0.14, "share_of_its_oxygens_on_Hf": 0.77}}, "Si_O_Si_bridges": 44, "oxygens_on_one_Si": 7, "O_O_bonds": 0}, "structure_from_the_learned_potentials": {"cell_angstrom": [10.5, 10.5, 29.0], "elements": "O O Si O O O O Si Si O O Si O O O Si O O Si Si Si O O Si O O O Si O O Si Si O O O O O Si Si O O O Si Si O O Si O O Si O O O O O O O O O Si O Si Si O O O O Si Si O O Si Hf O O O Hf Hf O O O Hf O Hf O Hf Hf O O Hf Hf O O O O Hf O O O O Hf Hf O Hf Hf O O O O O O O O O Hf Hf Hf Hf O O O O O Hf O O Hf O O O O Hf O O O Hf Hf O O O Hf O O O O O Gd O O Ge O O Ge O O O Ge Ge O Ge Ge O O O O Gd O", "tags": "10001011101011000110110111110011001110110101000100010101111001010000100011221212111121222222212221121212211211221112122212211111111212221122122111111111111111111111111", "positions_angstrom": [[10.455, 4.483, 12.114], [0.514, 7.755, 7.985], [7.578, 5.099, 6.024], [5.448, 2.96, 7.378], [0.934, 9.398, 12.808], [6.96, 9.418, 5.806], [3.135, 5.665, 11.819], [7.827, 7.952, 12.462], [3.383, 0.108, 9.533], [1.35, 4.02, 5.439], [1.38, 7.477, 11.256], [0.034, 3.964, 6.424], [10.368, 0.582, 11.113], [3.339, 7.513, 18.029], [3.249, 5.728, 5.67], [6.077, 6.374, 8.277], [7.47, 6.648, 5.45], [9.981, 5.689, 9.806], [9.286, 1.261, 10.14], [3.808, 7.034, 6.434], [4.937, 3.221, 11.065], [5.549, 4.585, 12.096], [5.039, 7.69, 5.605], [7.208, 4.861, 12.6], [9.564, 2.897, 10.146], [7.809, 0.618, 10.484], [5.97, 2.186, 10.376], [5.485, 7.548, 10.878], [6.71, 7.757, 7.71], [0.316, 5.029, 7.615], [6.338, 0.694, 9.751], [1.228, 0.276, 11.947], [4.504, 6.445, 7.808], [2.979, 3.756, 7.511], [7.367, 3.913, 13.879], [2.485, 0.16, 10.882], [9.518, 0.478, 15.163], [4.164, 3.02, 8.335], [9.546, 4.414, 10.757], [0.493, 6.802, 13.702], [4.05, 3.232, 5.187], [2.062, 6.108, 9.286], [5.555, 2.891, 5.772], [0.397, 7.924, 12.445], [9.461, 0.794, 8.618], [3.743, 1.508, 8.743], [9.966, 0.881, 7.088], [4.972, 10.247, 10.004], [0.534, 10.145, 6.776], [2.902, 4.169, 5.919], [2.411, 9.718, 8.515], [6.075, 6.376, 9.887], [6.595, 4.036, 5.259], [6.839, 8.402, 11.206], [0.008, 2.388, 6.811], [4.768, 3.125, 14.886], [9.369, 7.945, 11.93], [5.14, 7.124, 12.404], [2.082, 4.119, 13.951], [0.559, 6.25, 8.626], [9.084, 4.483, 5.858], [4.395, 5.782, 12.865], [1.488, 8.949, 7.429], [4.317, 3.903, 9.722], [8.576, 0.774, 6.278], [6.12, 1.372, 5.596], [6.996, 5.216, 7.559], [7.029, 0.372, 6.532], [2.67, 6.74, 10.644], [2.605, 8.134, 6.543], [6.599, 0.377, 8.157], [6.583, 7.89, 6.086], [3.069, 2.328, 13.913], [0.291, 5.35, 20.098], [6.546, 5.588, 23.805], [1.627, 0.34, 21.999], [4.372, 3.854, 19.66], [2.738, 9.087, 22.281], [6.361, 9.619, 16.379], [9.404, 3.838, 21.801], [3.502, 0.649, 15.051], [4.245, 0.566, 19.612], [7.995, 4.511, 11.249], [9.683, 3.59, 19.703], [4.104, 2.09, 23.77], [1.762, 8.956, 18.406], [0.152, 0.336, 23.386], [4.157, 0.34, 21.805], [9.353, 2.089, 23.761], [2.741, 2.09, 22.29], [7.988, 5.587, 22.277], [9.351, 5.592, 23.757], [6.548, 9.083, 23.806], [0.21, 1.962, 19.693], [1.295, 2.088, 23.813], [5.403, 0.334, 23.39], [4.155, 3.837, 21.806], [5.959, 7.077, 17.867], [1.573, 1.401, 13.008], [6.874, 3.835, 21.998], [4.54, 7.543, 19.624], [5.402, 7.335, 23.384], [7.555, 6.388, 12.964], [5.402, 3.836, 23.391], [7.99, 2.087, 22.283], [8.257, 5.622, 20.233], [2.928, 5.695, 20.178], [1.625, 3.838, 22.0], [3.072, 9.135, 20.098], [4.356, 5.789, 14.427], [9.402, 7.336, 21.794], [6.874, 0.336, 21.996], [0.202, 0.042, 17.887], [8.61, 6.847, 18.023], [6.926, 2.193, 18.219], [0.15, 3.838, 23.389], [7.543, 10.393, 15.009], [2.738, 5.589, 22.284], [1.294, 5.59, 23.807], [9.406, 0.341, 21.798], [5.558, 9.309, 19.287], [4.152, 7.335, 21.799], [6.547, 2.084, 23.81], [7.206, 8.859, 17.967], [8.229, 3.797, 18.248], [8.227, 2.068, 20.14], [9.537, 0.338, 19.627], [4.834, 1.523, 17.685], [7.938, 0.364, 18.261], [5.49, 5.659, 19.976], [1.038, 8.734, 16.308], [0.149, 7.337, 23.381], [0.32, 9.013, 19.839], [1.621, 7.338, 21.989], [4.104, 9.085, 23.756], [7.988, 9.086, 22.276], [7.053, 5.497, 18.637], [8.28, 8.858, 19.956], [6.872, 7.337, 21.988], [1.296, 9.084, 23.806], [9.694, 7.243, 19.766], [9.354, 9.088, 23.751], [4.103, 5.59, 23.761], [2.211, 2.558, 16.103], [5.626, 2.155, 19.843], [3.93, 7.753, 10.33], [4.13, 5.87, 16.604], [3.988, 2.555, 12.131], [7.683, 8.914, 13.712], [1.659, 5.399, 18.916], [7.177, 2.035, 16.158], [1.953, 5.75, 16.167], [6.406, 2.62, 14.689], [10.36, 4.605, 15.211], [3.103, 2.173, 20.132], [0.842, 6.981, 18.352], [1.332, 4.096, 16.287], [0.63, 4.985, 13.623], [2.878, 0.133, 17.968], [10.213, 9.941, 16.331], [3.457, 1.196, 16.663], [6.636, 1.158, 13.766], [3.062, 4.484, 18.11], [5.687, 4.115, 17.944], [0.485, 4.293, 17.867], [10.323, 6.844, 16.327], [8.884, 8.751, 16.462]]}, "structure_after_r2SCAN": {"cell_angstrom": [10.5, 10.5, 29.0], "elements": "O O Si O O O O Si Si O O Si O O O Si O O Si Si Si O O Si O O O Si O O Si Si O O O O O Si Si O O O Si Si O O Si O O Si O O O O O O O O O Si O Si Si O O O O Si Si O O Si Hf O O O Hf Hf O O O Hf O Hf O Hf Hf O O Hf Hf O O O O Hf O O O O Hf Hf O Hf Hf O O O O O O O O O Hf Hf Hf Hf O O O O O Hf O O Hf O O O O Hf O O O Hf Hf O O O Hf O O O O O Gd O O Ge O O Ge O O O Ge Ge O Ge Ge O O O O Gd O", "tags": "10001011101011000110110111110011001110110101000100010101111001010000100011221212111121222222212221121212211211221112122212211111111212221122122111111111111111111111111", "positions_angstrom": [[10.448, 4.471, 12.025], [0.514, 7.755, 7.985], [7.578, 5.099, 6.024], [5.448, 2.96, 7.378], [0.937, 9.46, 12.764], [6.96, 9.418, 5.806], [3.161, 5.772, 11.682], [7.86, 8.115, 12.265], [3.379, 0.115, 9.535], [1.35, 4.02, 5.439], [1.414, 7.613, 11.097], [0.034, 3.964, 6.424], [10.361, 0.651, 11.101], [3.454, 7.704, 17.778], [3.249, 5.728, 5.67], [6.077, 6.374, 8.277], [7.47, 6.648, 5.45], [9.975, 5.731, 9.782], [9.274, 1.297, 10.123], [3.808, 7.034, 6.434], [4.995, 3.293, 10.986], [5.566, 4.686, 11.982], [5.039, 7.69, 5.605], [7.215, 5.015, 12.482], [9.534, 2.929, 10.062], [7.808, 0.655, 10.482], [6.006, 2.254, 10.271], [5.486, 7.668, 10.77], [6.71, 7.757, 7.71], [0.316, 5.029, 7.615], [6.347, 0.723, 9.742], [1.222, 0.348, 11.924], [4.504, 6.445, 7.808], [2.979, 3.756, 7.511], [7.36, 4.162, 13.824], [2.47, 0.182, 10.865], [9.634, 0.667, 14.865], [4.164, 3.02, 8.335], [9.533, 4.432, 10.688], [0.494, 6.858, 13.501], [4.05, 3.232, 5.187], [2.081, 6.111, 9.218], [5.555, 2.891, 5.772], [0.414, 8.014, 12.289], [9.461, 0.794, 8.618], [3.743, 1.508, 8.743], [9.966, 0.881, 7.088], [4.973, 10.29, 10.017], [0.534, 10.145, 6.776], [2.902, 4.169, 5.919], [2.411, 9.718, 8.515], [6.074, 6.411, 9.879], [6.595, 4.036, 5.259], [6.842, 8.536, 11.027], [0.008, 2.388, 6.811], [4.799, 3.196, 14.762], [9.401, 8.075, 11.734], [5.131, 7.263, 12.291], [2.193, 4.239, 13.708], [0.559, 6.25, 8.626], [9.084, 4.483, 5.858], [4.418, 5.887, 12.716], [1.488, 8.949, 7.429], [4.339, 3.965, 9.665], [8.576, 0.774, 6.278], [6.12, 1.372, 5.596], [6.996, 5.216, 7.559], [7.029, 0.372, 6.532], [2.698, 6.837, 10.518], [2.605, 8.134, 6.543], [6.599, 0.377, 8.157], [6.583, 7.89, 6.086], [3.105, 2.432, 13.762], [0.4, 5.575, 19.883], [6.676, 5.792, 23.507], [1.757, 0.544, 21.701], [4.489, 4.012, 19.392], [2.868, 9.291, 21.982], [6.455, 9.872, 16.157], [9.533, 4.042, 21.502], [3.565, 0.748, 14.845], [4.381, 0.745, 19.357], [7.984, 4.561, 11.159], [9.789, 3.821, 19.43], [4.233, 2.294, 23.471], [1.891, 9.139, 18.138], [0.281, 0.54, 23.088], [4.287, 0.544, 21.507], [9.482, 2.293, 23.462], [2.87, 2.293, 21.991], [8.118, 5.791, 21.979], [9.48, 5.796, 23.458], [6.677, 9.287, 23.507], [0.323, 2.195, 19.405], [1.424, 2.292, 23.515], [5.532, 0.538, 23.092], [4.284, 4.041, 21.507], [6.091, 7.32, 17.654], [1.579, 1.507, 12.938], [7.003, 4.039, 21.7], [4.657, 7.74, 19.361], [5.531, 7.538, 23.085], [7.566, 6.555, 12.756], [5.531, 4.04, 23.092], [8.119, 2.29, 21.984], [8.373, 5.827, 19.943], [3.065, 5.929, 19.9], [1.754, 4.042, 21.701], [3.186, 9.315, 19.827], [4.438, 5.844, 14.267], [9.531, 7.54, 21.496], [7.004, 0.54, 21.697], [0.341, 0.267, 17.6], [8.738, 7.033, 17.745], [7.063, 2.388, 17.988], [0.279, 4.041, 23.09], [7.661, 10.587, 14.79], [2.868, 5.793, 21.985], [1.423, 5.794, 23.509], [9.535, 0.545, 21.5], [5.668, 9.529, 19.04], [4.282, 7.539, 21.501], [6.676, 2.288, 23.511], [7.306, 9.092, 17.724], [8.315, 4.007, 17.991], [8.36, 2.282, 19.851], [9.689, 0.568, 19.339], [4.957, 1.741, 17.465], [8.067, 0.575, 18.02], [5.596, 5.846, 19.687], [1.136, 8.897, 16.059], [0.279, 7.541, 23.082], [0.427, 9.221, 19.531], [1.75, 7.542, 21.69], [4.234, 9.289, 23.457], [8.118, 9.29, 21.977], [7.161, 5.71, 18.372], [8.397, 9.05, 19.666], [7.002, 7.541, 21.69], [1.425, 9.288, 23.507], [9.806, 7.455, 19.488], [9.483, 9.292, 23.452], [4.232, 5.794, 23.462], [2.286, 2.681, 15.915], [5.758, 2.36, 19.59], [3.945, 7.856, 10.18], [4.269, 5.98, 16.427], [4.046, 2.597, 12.022], [7.723, 9.098, 13.495], [1.759, 5.608, 18.701], [7.3, 2.177, 15.948], [2.052, 5.881, 15.941], [6.456, 2.77, 14.528], [10.46, 4.667, 15.055], [3.239, 2.359, 19.854], [0.964, 7.177, 18.105], [1.442, 4.231, 16.146], [0.695, 5.04, 13.469], [3.032, 0.29, 17.735], [10.341, 10.144, 16.052], [3.597, 1.363, 16.438], [6.745, 1.357, 13.538], [3.109, 4.6, 17.892], [5.776, 4.341, 17.66], [0.558, 4.494, 17.677], [10.411, 7.002, 16.083], [8.956, 9.007, 16.207]]}, "run_times": ["melt and quench of 2 cells with the learned potential PET-MAD, 64 runs (167 atoms): 2,115 to 6,260 s each on 4 vCPUs (AMD EPYC, Intel Xeon).", "r²SCAN relaxation in VASP, 127 runs (167 atoms): 898 to 16,058 s each on 16 vCPUs (AMD EPYC, Intel Xeon).", "HSE06 single point in VASP, 4 runs (167 atoms): 1,691 to 2,529 s each on 16 vCPUs (AMD EPYC).", "r²SCAN relaxation in VASP, with no result as it passed its time limit: 24,004 s on 16 vCPUs (AMD EPYC)."]}